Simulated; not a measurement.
{"formula": "PdCrSbO6", "space_group": "P4_2nm", "property": "surface energy and band edges", "of": {"face": "(1 0 0)", "termination": "3 O, with PdCrSb at 0.88 Å beneath it as cut"}, "method": {"name": "r²SCAN+U (U = 1 eV on Cr) on a slab, with HSE06 for the band edges that are marked so", "program": "dft", "known_error": "Magnets with a gap are untested, and on ten faces of other crystals ionisation energies were on average 0.8 eV too low in r²SCAN and 0.4 eV off in HSE06, and up to 1.7 and 1.1 too low. No slab in those tests had a U."}, "notes": ["The slab was started in the crystal's magnetic order, and no other was tried at the face.", "The moments are sizes, for each element's outermost atoms, however deep those lie. Each is within a sphere whose radius is about 0.4 of its atom's shortest bond, so a change in that bond at the face changes the value by that alone.", "The cut breaks 4.7 Cr–O (1.97 Å), 4.7 Pd–O (1.99 Å) and 4.7 Sb–O (1.99 Å) bonds per nm², for the two new faces together.", "With a U, the d or f electrons at a face may have several states, and no other was sought.", "The slab is bare and stoichiometric. A learned potential (PET-OMat) chose its cut and starting positions, from which r²SCAN+U relaxed it, with its middle held. A reconstruction may have been missed.", "The values leave out spin–orbit coupling.", "The remaining notes are on the crystal's structure and ground state.", "In our tests on oxides, the gap in r²SCAN with a U missed measured ones by 0.5 eV on average, and was about as often too wide as too narrow.", "r²SCAN+U can choose the wrong magnetic order, or give one to a crystal that really has none."], "structure": {"cell": {"a": 4.572, "c": 9.241}, "sites": [["Pd", "2a", 0, 0, 0], ["Cr", "2a", 0, 0, 0.333], ["Sb", "2a", 0, 0, 0.6658], ["O", "4c", 0.1925, 0.1925, 0.1689], ["O", "4c", 0.1924, 0.1924, 0.4993], ["O", "4c", 0.1946, 0.1946, 0.8315]], "relaxed_in": "r²SCAN+U (U = 1 eV on Cr)", "starting_structure": "a calculated one from the Alexandria database", "slab": {"atoms": 180, "thickness_A": 22.9, "surface_cell": {"a": 9.14, "b": 10.31, "gamma": 116.3}}}, "values": {"surface_energy_J_per_m2": 1.42, "ionisation_energy_eV": 7.22, "electron_affinity_eV": 6.42, "ionisation_energy_hse06_eV": 8.29, "electron_affinity_hse06_eV": 6.16, "gap_at_face_eV": 0.8, "tensile_surface_stress_averaged_over_directions_N_per_m": 2.0, "outer_atoms_move_out_from_slab_middle_A": {"O": {"least": 0.05, "greatest": 0.18}}, "moment_within_spheres_of_topmost_atoms_μB": {"Cr": 1.61}, "their_moment_within_spheres_in_the_crystal_μB": {"Cr": 2.38}}, "ground_state": {"method": "r²SCAN+U", "program": "dft", "energy_above_hull_meV_per_atom": 7, "magnetic_order": "antiferromagnetic"}, "run_times": {"this_property": ["The learned potential PET-OMat, first guess at the structure, which DFT may not use (36 atoms): 10 s on 4 vCPUs (AMD EPYC).", "The learned potential PET-OMat, screening and relaxations of candidate slabs, 6 runs: from 9 s (at most 96 atoms) to 9.3 min (at most 200 atoms, 9 faces) on 16 vCPUs (AMD EPYC), summing to 20 min.", "r²SCAN+U relaxation in a fixed cell, 5 runs (spin-polarised, cell with vacuum): from 3.7 min (108 atoms, 9 k-points, 7 steps) to 9.8 min (180 atoms, 9 k-points, 6 steps) on 16 vCPUs (AMD EPYC), summing to 31 min.", "r²SCAN+U relaxation in a fixed cell, 2 runs (spin-polarised, cell with vacuum): 8.1 min (216 atoms, 8 k-points, 7 steps) and 29 min (180 atoms, 16 k-points, 5 steps) on 32 vCPUs (Intel Xeon).", "r²SCAN+U single point, 13 runs (spin-polarised): from 38 s (36 atoms, 96 k-points) to 11 min (216 atoms, 10 k-points, cell with vacuum) on 16 vCPUs (AMD EPYC), summing to 54 min.", "r²SCAN+U single point, 3 runs (180 atoms, 36 k-points, spin-polarised, cell with vacuum): 9.3 to 13 min each on 32 vCPUs (AMD EPYC), summing to 32 min.", "r²SCAN+U single point with band energies, 3 runs (spin-polarised): from 18 s (36 atoms, 75 k-points, bands at 1 k-point) to 19 min (216 atoms, 10 k-points, bands at 10 k-points, cell with vacuum) on 16 vCPUs (AMD EPYC), summing to 32 min.", "r²SCAN+U single point with band energies (36 atoms, 32 k-points, bands at 1 k-point, spin-polarised): 27 s on 4 vCPUs (AMD EPYC).", "r²SCAN+U single point with band energies (180 atoms, 36 k-points, bands at 12 k-points, spin-polarised, cell with vacuum): 17 min on 32 vCPUs (AMD EPYC).", "HSE06 single point with band energies (36 atoms, 32 k-points, bands at 3 k-points, spin-polarised): 49 s on 32 vCPUs (AMD EPYC).", "HSE06 single point (108 atoms, 4 k-points, spin-polarised, cell with vacuum): 11 min on 16 vCPUs (AMD EPYC).", "HSE06 single point (108 atoms, 6 k-points, spin-polarised, cell with vacuum): 49 min on 32 vCPUs (Intel Xeon).", "Together these used 112 vCPU-hours.", "These runs were for 4 cuts of its faces together."]}}